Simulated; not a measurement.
{"formula": "MgSn2O3", "space_group": "Pnma", "property": "surface energy and band edges", "of": {"face": "(1 0 1)", "termination": "Sn (out of SnO), with O (out of Sn2O) at 0.22 Å, Sn at 1.97 Å, O at 2.07 Å, Mg at 2.48 Å, O at 2.95 Å, 2 Sn (out of Sn2O) at 3.40 Å, O (out of SnO) at 3.66 Å and O at 3.95 Å beneath it as cut"}, "method": {"name": "r²SCAN on a slab, with HSE06 for the band edges that are marked so", "program": "dft", "known_error": "In our tests on ten faces, ionisation energies were on average 0.4 eV off in HSE06 and 0.8 in r²SCAN, and up to 1.1 and 1.7 too low (MgO), and seven faces' affinities 0.3 and 0.4 eV off on average, and up to 0.9 and 1.2; the surface energy is untested."}, "notes": ["The cut isn't flat, but goes round some atoms.", "The cut breaks 3.1 Mg–O (1.99 Å) bonds per nm², for the two new faces together.", "The slab is bare and stoichiometric. A learned potential (PET-OMat) chose its cut and starting positions, from which r²SCAN relaxed it, with its middle held. A reconstruction may have been missed.", "The values leave out spin–orbit coupling.", "The remaining notes are on the crystal's structure and ground state.", "The gap in r²SCAN is typically 20 to 30% too narrow, by our tests."], "caution": "Some of these results are doubtful; see the notes after them.", "values": {"surface_energy_J_per_m2": 0.51, "ionisation_energy_eV": 4.98, "electron_affinity_eV": 3.69, "ionisation_energy_hse06_eV": 5.13, "electron_affinity_hse06_eV": 3.51, "gap_at_face_eV": 1.28, "tensile_surface_stress_averaged_over_directions_N_per_m": 0.7, "outer_atoms_move_out_from_slab_middle_A": {"Sn": 0.07}}, "structure": {"cell": {"a": 6.298, "b": 3.62, "c": 16.485}, "sites": [["Mg", "4c", 0.2205, 0.25, 0.1681], ["Sn", "4c", 0.2677, 0.25, 0.5037], ["Sn", "4c", 0.3571, 0.25, 0.8326], ["O", "4c", 0.0409, 0.25, 0.2675], ["O", "4c", 0.088, 0.25, 0.0513], ["O", "4c", 0.1771, 0.25, 0.6346]], "relaxed_in": "r²SCAN", "starting_structure": "a calculated one from the Open Quantum Materials Database", "slab": {"atoms": 72, "thickness_A": 17.6, "surface_cell": {"a": 3.62, "b": 17.65, "gamma": 90.0}}}, "ground_state": {"method": "r²SCAN", "program": "dft", "energy_above_hull_meV_per_atom": 101, "magnetic_order": "none"}, "notes_on_the_results": {"notes": ["The surface energy isn't converged with thickness: a thinner slab gives 0.59 J/m².", "The gap at the face isn't converged with thickness: a thinner slab's is at most 0.81 eV.", "Another cut of this face gives 0.52 J/m²."]}, "run_times": {"this_property": ["The learned potential PET-OMat, first guess at the structure, which DFT may not use (24 atoms): 8 s on 4 vCPUs (Intel Xeon).", "The learned potential PET-OMat, screening and relaxations of candidate slabs, 4 runs: from 2.1 min (at most 128 atoms, 1 face) to 10 min (at most 128 atoms, 13 faces) on 16 vCPUs (AMD EPYC), summing to 19 min.", "r²SCAN single point, 13 runs: from 13 s (48 atoms, 24 k-points) to 83 s (144 atoms, 6 k-points, cell with vacuum) on 16 vCPUs (AMD EPYC), summing to 7.8 min.", "r²SCAN single point, 6 runs: from 17 s (24 atoms, 8 k-points, cell with vacuum) to 42 s (24 atoms, 96 k-points) on 4 vCPUs (AMD EPYC), summing to 2.7 min.", "r²SCAN single point, 4 runs (24 atoms): from 19 s (48 k-points) to 32 s (24 k-points, cell with vacuum) on 4 vCPUs, summing to 93 s.", "r²SCAN single point (48 atoms, 12 k-points, cell with vacuum): 29 s on 16 vCPUs (Intel Xeon).", "r²SCAN relaxation in a fixed cell, 2 runs (24 atoms, 15 k-points, cell with vacuum, 6 steps): 8 to 20 s each on 16 vCPUs (Intel Xeon).", "r²SCAN relaxation in a fixed cell (48 atoms, 5 k-points, cell with vacuum, 6 steps): 4 s on one H100 GPU.", "r²SCAN relaxation in a fixed cell, 9 runs (cell with vacuum): from 17 s (48 atoms, 15 k-points, 4 steps) to 93 s (144 atoms, 3 k-points, 7 steps) on 16 vCPUs (AMD EPYC), summing to 6.1 min.", "r²SCAN single point with band energies, 6 runs (cell with vacuum): from 42 s (48 atoms, 24 k-points, bands at 26 k-points) to 3.5 min (144 atoms, 6 k-points, bands at 17 k-points) on 16 vCPUs (AMD EPYC), summing to 9.9 min.", "r²SCAN single point with band energies, 2 runs (24 atoms, bands at 1 k-point): 15 s (24 k-points) and 22 s (64 k-points) on 4 vCPUs (AMD EPYC).", "HSE06 single point with band energies (24 atoms, 64 k-points, bands at 1 k-point): 84 s on 32 vCPUs (Intel Xeon).", "HSE06 single point, 6 runs (cell with vacuum): from 24 s (24 atoms, 8 k-points) to 2.3 min (96 atoms, 2 k-points) on 16 vCPUs (AMD EPYC), summing to 7.8 min.", "Together these used 15 vCPU-hours and 4 s of an H100.", "These runs were for 6 cuts of its faces together."]}}